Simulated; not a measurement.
{"formula": "Bi4O3(BO3)2", "space_group": "P2_1/c", "property": "the electronic and static permittivities, Born charges and optical vibrations at Γ", "method": {"name": "the dielectric response, starting from the crystal as relaxed in r²SCAN", "program": "our DFT code", "run_in": "r²SCAN", "as_run": ["Our DFT code calculated the response to a field and the vibrations at Γ by perturbation theory in r²SCAN, for the relaxed crystal."], "by_quantity": ["birefringence: r²SCAN, of the electrons alone, at long wavelengths; in size", "refractive index: r²SCAN, of the electrons alone, at long wavelengths"], "in_general": "Perturbation theory gives the electronic permittivity and, except in most magnets, the Born charges. Where it can't take the ground state's functional, another stands in. Harmonic vibrations give the ions' part. Against measurements, r²SCAN's electronic permittivity was typically 5% off (HSE06's 2%), at worst 31% high or 66% low, and the top frequency 3%. Across 120 crystals, r²SCAN's static permittivity was typically 4% off below 20, and 21% above. Our DFT code gives the electrons' response and force constants. A repeat uses VASP. Our own scripts take slopes where runs give only forces or Berry phases, impose symmetry and sum rules, find the modes, and apply Gonze and Lee's formulas."}, "notes": ["Our DFT code calculated the response to a field and the vibrations at Γ by perturbation theory in r²SCAN, for the relaxed crystal."], "structure": {"cell": {"a": 11.14, "b": 6.635, "c": 11.083, "beta": 90.89}, "sites": [["Bi", "4e", 0.0036, 0.0769, 0.1585], ["Bi", "4e", 0.1565, 0.5639, 0.0199], ["Bi", "4e", 0.3053, 0.0489, 0.9908], ["Bi", "4e", 0.492, 0.0167, 0.3467], ["B", "4e", 0.2518, 0.2346, 0.7661], ["B", "4e", 0.2754, 0.7423, 0.2453], ["O", "4e", -0.0003, 0.6036, 0.8946], ["O", "4e", 0.1165, 0.5996, 0.5041], ["O", "4e", 0.1595, 0.678, 0.2206], ["O", "4e", 0.1783, 0.2299, 0.8665], ["O", "4e", 0.2123, 0.1847, 0.1586], ["O", "4e", 0.3127, 0.7119, 0.8604], ["O", "4e", 0.3524, 0.7449, 0.6481], ["O", "4e", 0.3645, 0.1568, 0.7828], ["O", "4e", 0.421, 0.1547, 0.5135]], "relaxed_in": "r²SCAN", "starting_structure": "a measured one from the Crystallography Open Database"}, "values": {"electronic_permittivity": 5.0, "static_permittivity": 47.7, "refractive_index": 2.237, "birefringence": 0.045, "lowest_optical_vibration_at_Γ_in_cm⁻¹": 37, "highest_vibration_at_Γ_without_the_longitudinal_shift_in_cm⁻¹": 1326, "highest_vibration_at_Γ_with_the_longitudinal_shift_in_cm⁻¹": 1330}, "notes_on_the_results": {"notes": ["Electronic permittivity ε∞, with the ions held: 4.89 along b, and from 5.04 to 5.08 in the plane of a and c, with a mean of 5.00. Well below the gap and above the vibrations, the mean gives a refractive index of 2.237, and the birefringence is 0.045.", "Born charges in e, as means over directions, with their range over an element's sites: Bi +4.40 to +4.73, B +2.21 to +2.24, O −2.74 to −2.33.", "Static permittivity, with the ions free and the cell held: 85.4 along b, and from 18.9 to 38.9 in the plane of a and c, with a mean of 47.7. Of the 42.7 that the ions add to the mean, 9.00 comes from the vibration at 45 cm⁻¹ (kinetic energy 78% Bi and 20% O), 7.81 from that at 52 cm⁻¹ (79% Bi and 18% O) and 3.67 from that at 140 cm⁻¹ (58% O and 38% Bi). The lowest vibration that adds 0.1 or more is at 40 cm⁻¹ (95% Bi), and adds 0.60. The polar vibrations' mean frequency, weighted by what each adds and taken over inverse squares, is 63 cm⁻¹.", "Optical vibrations at Γ, without the longitudinal shift, run from 37 to 1326 cm⁻¹, and number 177. The lowest one's kinetic energy is 93% Bi, and the highest one's 74% B and 26% O. With the field that a long polar wave brings, the highest frequency in any direction is 1330 cm⁻¹."]}, "run_times": {"this_calculation": ["Our DFT code, r²SCAN DFPT Γ-point phonons, permittivity and Born charges with their ground state (60 atoms, 12 k-points, further k-points of its own for the field's response): 4.5 min on 16 vCPUs (AMD EPYC).", "Our DFT code, r²SCAN DFPT Γ-point phonons with their ground state (60 atoms, 54 k-points): 20 min on 16 vCPUs (AMD EPYC).", "Together these used 6.6 vCPU-hours."]}}